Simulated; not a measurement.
{"formula": "AgGeSiP3", "space_group": "Cm", "property": "point defect", "of": {"defect": "Ge on Si's site"}, "method": {"name": "HSE06 supercell at one k-point, with the atoms held where r²SCAN left them after a search in PBEsol, and corrected for its size", "program": "VASP 6.6.1, with our DFT code for the band gap and the permittivities, and pydefect 0.10.1 for the correction", "known_error": "This sort of defect wasn't checked systematically, but donors' levels deeper than 0.1 eV were 0.3 eV from measured ones on average, and anion vacancies' 0.5 eV; those tests had no host whose gap r²SCAN closes."}, "notes": ["Charges from +2 to −2 were calculated, in a supercell of 54 atoms whose images lie 11.3 Å apart. There, at one mean-value k-point, away from Γ, VASP relaxed 16 defect structures with PBEsol, and then, with r²SCAN, the best at each charge that the defect held. A relaxation stops, often at its first step in the second functional, once it is predicted to gain under 4 meV more in the first or 8 meV in the second, and that gain is counted. One that runs out of steps may have up to 50 meV left. The size correction (after Kumagai and Oba) uses a static permittivity of 12.0 to 12.7 by axis, from our DFT code's perturbation theory with r²SCAN. That functional gives this crystal next to no gap, so the permittivity is a rough one, from a coarse k-mesh that avoids the points of high symmetry, and with the response to a field in HSE06.", "An electron that might trap itself beside it wasn't sought. Only the nearest neighbours are listed, so longer bonds may be left out."], "caution": "Some of these results are doubtful; see the notes after them.", "values": {"host_band_gap_eV": 0.31, "stable_charges": [0], "transition_levels": []}, "structure": {"cell": {"a": 12.743, "b": 3.753, "c": 5.608, "beta": 115.89}, "sites": [["Ag", "2a", 0, 0, 0], ["Ge", "2a", 0.3336, 0, 0.3368], ["Si", "2a", 0.6635, 0, 0.665], ["P", "2a", 0.1735, 0, 0.9139], ["P", "2a", 0.5033, 0, 0.2928], ["P", "2a", 0.8218, 0, 0.5803]], "relaxed_in": "r²SCAN", "starting_structure": "a calculated one from the Open Quantum Materials Database"}, "ground_state": {"method": "r²SCAN", "program": "our DFT code", "energy_above_hull_meV_per_atom": 22, "magnetic_order": "none"}, "notes_on_the_results": {"notes": ["VASP then ran HSE06 on two of the defect's structures and on the perfect cell, with the atoms held. Those are the states that were stable in r²SCAN or might become so, and the hybrid hasn't tested any other charge. The valence-band top is the perfect cell's highest level, moved by r²SCAN's step from its k-point to the true top, and the gap of 0.3 eV is HSE06's by our DFT code.", "The defect is neutral at every Fermi level, with no level found in the gap. No positive state was found to be stable in the gap. No negative state was found to be stable in the gap.", "Counting from the valence-band top, the study from r²SCAN's energies, in the same gap, has no level in the gap.", "At a charge of 0, it has 4 P at 2.26 to 2.39 Å, where Si had 4 P at 2.19 to 2.31 Å.", "In r²SCAN the crystal's bands meet or nearly do, so its step to the valence-band top is rough.", "The remaining notes are on the crystal's structure and ground state.", "The ground state's bands, in r²SCAN, touch or overlap only slightly, and that functional can close a real gap."]}, "run_times": {"this_property": ["Our DFT code, r²SCAN single point (6 atoms, 72 k-points): 7 s on 4 vCPUs (Intel Xeon Platinum 8375C).", "Our DFT code, HSE06 single point with band energies, 2 runs (6 atoms, 135 k-points): 49 s (bands at 5 k-points) and 71 s (bands at 4 k-points) on 16 vCPUs (AMD EPYC).", "Our DFT code, r²SCAN single point with band energies (6 atoms, 144 k-points, bands at 4 k-points): 8 s on 4 vCPUs (Intel Xeon 6975P-C).", "Our DFT code, r²SCAN DFPT permittivity and Born charges with their ground state (6 atoms, 72 k-points): 14 s on one H100 GPU.", "Our DFT code, HSE06 DFPT permittivity and Born charges with their ground state (6 atoms, 72 k-points): 8.4 min on 16 vCPUs (Intel Xeon 6975P-C).", "Our DFT code, r²SCAN DFPT Γ-point phonons with their ground state (6 atoms, 72 k-points): 19 min on 4 vCPUs (Intel Xeon Platinum 8259CL).", "pydefect, finite-size charge corrections, 16 runs: 2 to 3 s each on 4 vCPUs (AMD EPYC), summing to 37 s.", "Its runs, timed or not, include those on the perfect crystal, and the semilocal search for the defect's structures."]}}